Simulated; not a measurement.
{"title": "The resistivity that dilute Ni adds to NbSi2", "method": "Plane-wave PAW DFT in our DFT code, at 570 eV with a Fermi–Dirac smearing of 0.1 eV. In a small cell of 72 sites, r²SCAN relaxed each defect from one or more shaken starts with no symmetry, and the lowest end was searched for lower electronic and magnetic states in each functional but LAK, which is run without spin, and only where r²SCAN finds no moment. A moment that gains under 0.01 eV is dropped. That form, and up to two within 0.2 eV of it, were then relaxed with their symmetry held in a large cell of 243 sites at the crystal's own lattice, which chose between them. The resistivity is that of a lone defect in the infinite metal, to all orders in the large cell's self-consistent potential (on 3×3×3 k-points), and is averaged over its equivalent sites and orientations. One at.% is one defect for each 100 of the crystal's atoms. PBEsol, RPBE and LAK take the same structure, scaled to their own volume of the crystal. It's the cold, dilute limit, with no phonons, clusters or Kondo effect, and with no spin–orbit coupling unless that is named.", "our tests": "In our r²SCAN tests on about ten symmetric defects in six good metals, a denser mesh or a smearing of 0.04 eV changed the resistivity by at most 2%, and a cell of half the size by at most 4% (or 5% for one very weak scatterer). On 28 impurities' places, about twice as many fresh starts of the same kinds found nothing lower by more than about 0.01 eV, but other kinds of start often did. The functionals' spread is no bound on the error. Where H, B, C, N, O, F, P, S, Cl or Ar stands for a host atom, it was also searched from farther off that site. That found a lower form or pair at about one site in five, as their records say. Other guests had that search only in a few roomy hosts. About 600 of the searched sites also had a wider search in VASP, which led to a still lower form or pair at about 4% of them, so some of the rest probably have one too.", "lab check": "This method passed its lab check on elemental metals. The main method differed from the measured residual resistivities of 67 solutes and vacancies, in 12 elemental metals, by 30% on average, where our limit for passing is 35%. The 6 vacancies were off by a factor of 1.6 on average (5 too high), and the 12 solutes in cobalt by a factor of 1.6 on average (11 too low). The worst was a magnetic solute, too low by a factor of 4.9 in r²SCAN, but within a quarter in three other functionals. The main method differed from 6 less certain values, among them Ru's only two, by a factor of 2.3 on average. We found no measurement for Rh, Ir or a compound.", "host": {"formula": "NbSi2", "structure": "C40", "space group": "P6_222 (180)", "a, b and c in r²SCAN, Å": [4.793, 4.793, 6.585]}, "defects": [{"defect": "Ni on the Nb site", "the added resistivity in the dilute limit, in µΩ·cm per at.%, as a mean over directions": {"r²SCAN": 89.5, "PBEsol": 88.9, "RPBE": 88.8, "LAK": 89.7}, "the methods' range, as % of their mean": 1, "that resistivity along each axis, in r²SCAN": {"a": 107.0, "c": 53.4}, "that resistivity from the small cell, in r²SCAN": {"relaxed": 90.2, "with the host's atoms left on their sites": 90.7}, "the relaxed defect, in r²SCAN": {"nearest atoms' distances from it, Å (and those of their sites in the perfect crystal)": ["4 Si at 2.56 (2.61)", "4 Si at 2.72 (2.73)", "2 Si at 2.89 (2.83)"], "largest move of a host atom, Å": 0.08, "swelling of the crystal at a fixed number of sites, Å³, from the stress": -5.9, "Bader charge, e": -0.06, "host atoms' median Bader charges, e": {"Nb": 0.9, "Si": -0.45}}, "search": {"starts": 1}}, {"defect": "Ni on the Si site", "the added resistivity in the dilute limit, in µΩ·cm per at.%, as a mean over directions": {"r²SCAN": 53.0, "PBEsol": 49.0, "RPBE": 50.7, "LAK": 53.7}, "the methods' range, as % of their mean": 9, "that resistivity along each axis, in r²SCAN": {"a": 60.9, "c": 37.3}, "that resistivity from the small cell, in r²SCAN": {"relaxed": 54.5, "with the host's atoms left on their sites": 65.0}, "the relaxed defect, in r²SCAN": {"nearest atoms' distances from it, Å (and those of their sites in the perfect crystal)": ["2 Si at 2.45 (2.57)", "1 Si at 2.51 (2.67)", "2 Nb at 2.66 (2.60)", "2 Si at 2.66 (2.82)", "2 Nb at 2.78 (2.75)", "1 Nb at 2.85 (2.80)"], "largest move of a host atom, Å": 0.17, "swelling of the crystal at a fixed number of sites, Å³, from the stress": 0.2, "Bader charge, e": -0.43, "host atoms' median Bader charges, e": {"Nb": 0.9, "Si": -0.45}}, "search": {"starts": 1}}], "where it sits": {"about": "Each place's energy over the lowest one's, in eV, with any host atom that it replaces returned to the crystal. Vibrations are left out, and this doesn't say how much dissolves. The energies depend on the host's chemical potentials, and are given at the two outer bounds, where one of its own point defects costs nothing. A compound that forms a second phase first can stop an eV or more short of either. A functional is left out if those defects lack it, or if in it they would form by themselves. A place that is lowest at both bounds is lowest at any composition, and otherwise these don't settle it.", "at the bound that is rich in Nb": {"on the Nb site": {"r²SCAN": 3.63, "PBEsol": 3.49, "RPBE": 3.35}, "on the Si site": {"r²SCAN": 0.0, "PBEsol": 0.0, "RPBE": 0.0}}, "at the bound that is rich in Si": {"on the Nb site": {"r²SCAN": 0.0, "PBEsol": 0.0, "RPBE": 0.0}, "on the Si site": {"r²SCAN": 3.18, "PBEsol": 3.06, "RPBE": 2.94}}, "halfway between those": {"on the Nb site": {"r²SCAN": 0.22, "PBEsol": 0.22, "RPBE": 0.21}, "on the Si site": {"r²SCAN": 0.0, "PBEsol": 0.0, "RPBE": 0.0}}}, "series": ["The resistivity of Ni in place of an atom in conductors for wiring", "The resistivity of foreign atoms on the Nb site of NbSi2", "The resistivity of foreign atoms on the Si site of NbSi2"], "structures, in r²SCAN": {"crystal": {"primitive vectors, Å": [[4.7934, 0.0, 0.0], [-2.3967, 4.1512, 0.0], [0.0, 0.0, 6.585]], "atoms, Å": ["Nb -1.1984 2.0756 1.0975", "Nb 1.1984 2.0756 5.4875", "Nb 2.3967 0 3.2925", "Si 2.3967 2.8337 3.2925", "Si -1.2557 3.4925 5.4875", "Si 1.2557 3.4925 1.0975", "Si 0 1.3176 3.2925", "Si 3.6524 0.6588 5.4875", "Si 1.141 0.6588 1.0975"], "supercell, in primitive vectors": [[3, 0, 0], [0, 3, 0], [0, 0, 3]]}, "Ni on the Nb site": {"place in the crystal, Å": [-1.198, 2.076, 1.097], "nearest atoms, from there": ["Ni 0 0 0", "Si 1.142 -0.698 2.177", "Si -0.034 1.338 -2.177", "Si -1.142 0.698 2.177", "Si 0.034 -1.338 -2.177", "Si 2.332 -1.393 -0.015", "Si -0.04 2.716 0.015", "Si -2.332 1.393 -0.015", "Si 0.04 -2.716 0.015", "Si 2.507 1.447 0", "Si -2.507 -1.447 0", "Nb 2.392 0.001 -2.195", "Nb 1.197 2.071 2.195", "Nb -1.197 -2.071 2.195", "Nb -2.392 -0.001 -2.195", "Si -1.189 3.388 2.2", "Si 2.34 -2.724 -2.2", "Si -2.34 2.724 -2.2", "Si 1.189 -3.388 2.2", "Si 3.589 0.757 2.195", "Si 2.45 2.73 -2.195", "Si -3.589 -0.757 2.195", "Si -2.45 -2.73 -2.195", "Si -0.058 1.415 4.395", "Si 1.197 -0.757 -4.395", "Si 0.058 -1.415 4.395", "Si -1.197 0.757 -4.395"]}, "Ni on the Si site": {"place in the crystal, Å": [2.397, 2.834, 3.292], "nearest atoms, from there": ["Ni 0 -0.031 0", "Si -1.09 0.617 -2.096", "Si 1.09 0.617 2.096", "Si 0 2.474 0", "Nb -1.219 -0.76 2.253", "Si -2.261 -1.424 -0.031", "Nb 1.219 -0.76 -2.253", "Si 2.261 -1.424 0.031", "Nb -2.428 1.334 0.008", "Nb 2.428 1.334 -0.008", "Nb 0 -2.88 0", "Si -1.136 1.962 2.186", "Si 1.136 1.962 -2.186", "Si 1.228 -2.157 2.191", "Si -1.228 -2.157 -2.191", "Nb -1.195 3.395 -2.189", "Nb 1.195 3.395 2.189", "Nb -3.604 -0.767 -2.198", "Nb 3.604 -0.767 2.198", "Si -3.65 0.657 2.202", "Si -1.259 -3.487 2.203", "Si 1.259 -3.487 -2.203", "Si 3.65 0.657 -2.202", "Si -1.134 0.671 4.401", "Si 1.134 0.671 -4.401", "Nb -1.191 -0.756 -4.385", "Nb 1.191 -0.756 4.385"]}}, "run_times": ["r²SCAN relaxation of the perfect crystal in our DFT code (9 atoms): 15 s on 8 vCPUs (AMD EPYC).", "r²SCAN relaxations from several starts, without symmetry, in our DFT code, 2 runs (72 atoms): 423 to 836 s each on 16 vCPUs (AMD EPYC 9755, Intel Xeon).", "r²SCAN search for lower electronic states in our DFT code, 2 runs (72 atoms): 530 to 611 s each on 16 vCPUs (Intel Xeon 6975P-C).", "PBEsol stresses of the perfect crystal, for its volume, in our DFT code (9 atoms): 25 s on 8 vCPUs (AMD EPYC).", "PBEsol search for lower electronic states in our DFT code, 2 runs (72 atoms): 206 to 267 s each on 16 vCPUs (AMD EPYC).", "RPBE stresses of the perfect crystal, for its volume, in our DFT code (9 atoms): 24 s on 8 vCPUs (AMD EPYC).", "RPBE search for lower electronic states in our DFT code, 2 runs (72 atoms): 125 to 141 s each on 16 vCPUs (AMD EPYC, AMD EPYC 9R45).", "r²SCAN relaxation in our DFT code (243 atoms): 486 s on 16 vCPUs (Intel Xeon).", "r²SCAN residual resistivity in our DFT code, in which at least one calculation stopped for want of memory: 684 s on 16 vCPUs (Intel Xeon).", "r²SCAN residual resistivity in our DFT code (243 atoms): 30 s on one H100.", "PBEsol residual resistivity in our DFT code, in which at least one calculation stopped for want of memory, 2 runs: 458 to 712 s each on 16 vCPUs (AMD EPYC 9755, Intel Xeon 6975P-C).", "PBEsol residual resistivity in our DFT code, 2 runs (243 atoms): 26 to 30 s each on one H100.", "RPBE residual resistivity in our DFT code, in which at least one calculation stopped for want of memory, 2 runs: 553 to 675 s each on 16 vCPUs (Intel Xeon).", "RPBE residual resistivity in our DFT code, 2 runs (243 atoms): 27 to 28 s each on one H100.", "LAK stresses of the perfect crystal, for its volume, in our DFT code (9 atoms): 34 s on 8 vCPUs (AMD EPYC).", "LAK residual resistivity in our DFT code (243 atoms): 462 s on 16 vCPUs (AMD EPYC).", "r²SCAN residual resistivity in our DFT code, 5 runs (72 to 243 atoms): 183 to 1,919 s each on 16 vCPUs (Intel Xeon, Intel Xeon 6975P-C).", "r²SCAN single point on the perfect supercell in our DFT code, 2 runs (72 to 243 atoms): 20 to 67 s each on 16 vCPUs (AMD EPYC).", "PBEsol single point on the perfect supercell in our DFT code (243 atoms): 39 s on 16 vCPUs (AMD EPYC).", "RPBE single point on the perfect supercell in our DFT code (243 atoms): 44 s on 16 vCPUs (AMD EPYC).", "r²SCAN stresses of the perfect crystal, for its volume, in our DFT code (9 atoms): 30 s on 8 vCPUs (AMD EPYC).", "r²SCAN relaxation in our DFT code, in which at least one calculation stopped for want of memory: 779 s on 16 vCPUs (Intel Xeon 6975P-C).", "r²SCAN relaxation in our DFT code (243 atoms): 23 s on one H100.", "LAK residual resistivity in our DFT code, in which at least one calculation stopped for want of memory: 455 s on 16 vCPUs (Intel Xeon 6975P-C).", "LAK residual resistivity in our DFT code (243 atoms): 37 s on one H100."]}